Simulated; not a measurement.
{"formula": "Fe6NiRh", "space_group": "Cmmm", "property": "magnetocrystalline anisotropy and orbital moments", "method": {"name": "r²SCAN with spin–orbit coupling, in the projected form, by second variation, summed by tetrahedra, without the spins' canting", "program": "dft", "known_error": "On 20 ferromagnetic metals in our tests, given their measured structures and orders, it had the measured easy direction for 16 and the anisotropy constant within a factor of two for 10, but another order can reverse its sign. r²SCAN has no unique form for spins that can tilt. On 60 random magnets with small cells, in the DFT code but with smearing, older PAW data and coarser k-meshes, the spin–orbit part in its multicollinear form, which we trust less, differed from the projected form's by a median of 21%, and had the other sign for 6."}, "notes": ["These values belong to the calculated collinear order, which may well not be the real one, and another order would have others.", "The anisotropy field is 2K/M, the magnetic hardness is √(K/μ₀M²), and the bound on the energy product is for a coercivity as large as that field.", "The anisotropy is for 0 K, and includes the dipolar energy. We haven't tested the orbital moments against measurements.", "An element's sites are numbered as they come in the structure.", "The remaining notes are on the crystal's structure and ground state.", "r²SCAN puts the magnetic metals Cr, Fe and Co too low in energy beside many of their compounds, so one that has been made can seem unstable, most of all where that element is among its competing phases.", "r²SCAN can give a metal moments that are too large, or that the real one lacks, and can choose the wrong order."], "caution": "The crystal's structure or ground state is in some doubt; see the notes after the results.", "values": {"anisotropy_constant_MJ_per_m3": 0.43, "anisotropy_energy_meV_per_magnetic_atom": 0.038, "easy_axis": "a", "hard_axis": "b", "direction_is_clear_of_the_k_point_error": true, "anisotropy_field_T": 0.47, "magnetic_hardness_parameter": 0.32, "bound_on_the_energy_product_kJ_per_m3": 688, "spin_magnetisation_T": 2.3, "orbital_moments_μB": {"spins along a": {"Fe1": 0.057, "Fe2": 0.057, "Fe3": 0.046, "Ni": 0.069, "Rh": 0.058}, "spins along c": {"Fe1": 0.053, "Fe2": 0.06, "Fe3": 0.049, "Ni": 0.063, "Rh": 0.058}}}, "structure": {"cell": {"a": 5.74, "b": 8.237, "c": 4.107}, "sites": [["Fe", "4e", 0.25, 0.25, 0], ["Fe", "4h", 0.2449, 0, 0.5], ["Fe", "4j", 0, 0.2484, 0.5], ["Ni", "2a", 0, 0, 0], ["Rh", "2b", 0.5, 0, 0]], "relaxed_in": "r²SCAN", "starting_structure": "a calculated one from the Alexandria database"}, "ground_state": {"method": "r²SCAN", "program": "dft", "energy_above_hull_meV_per_atom": 26, "magnetic_order": "ferromagnetic"}, "notes_on_the_results": {"notes": ["Spin–orbit coupling is added to the collinear state by second variation. In r²SCAN the spin moments within atomic spheres are Fe1 3.10, Fe2 3.10, Fe3 2.76, Ni 1.12, Rh 1.01 μB. The magnetic atoms are taken to be those of Fe1, Fe2, Fe3 and Ni.", "The easiest direction is a. Spins along c cost 0.0375 meV per magnetic atom more, and along b, the hardest, 0.0402. The barrier between the first two is K = 0.43 MJ/m³, to within about 0.02 from the k-points and how they are summed.", "In meV per magnetic atom, the energy along c less that along a is made of +0.0325 from spin–orbit coupling in second variation with smearing, +0.0017 from removing the smearing and +0.0032 from the dipolar fields between the atoms (without a sample's shape). Half the change in each element's spin–orbit energy is Fe +0.0042, Ni +0.0155, Rh +0.0119. That splits what two elements cause together equally between them, and would add up to the first part if second order were exact.", "Orbital moments are means over a site's atoms, projected on orthogonalised (Löwdin) atomic orbitals, in second variation, and positive where parallel to the atom's spin.", "The dipolar part is summed over the spin density of the run without spin–orbit coupling. It leaves out each atom's field on itself, taking an atom to be all the points that lie nearest to it. With touching spheres as the atoms, it would be +0.0029 meV per magnetic atom, in place of +0.0032.", "In its projected form, r²SCAN sees the spin density only along the direction that is being tested, so a tilt of the spins away from that direction has no exchange field. Symmetry lets the spins cant when they lie along some of these directions. The projected form leaves out the energy of that canting, which can exceed the whole anisotropy, and reverse its sign.", "The finest k-mesh has 4,096 points. The directions' energies are summed on it by tetrahedra, which have no smearing but converge more slowly with the k-mesh. The density, the spin and orbital moments and the elements' shares have a Gaussian smearing of 0.1 eV. The PAW data and the cutoff, of 561 eV, are the defaults of the DFT code.", "The remaining notes are on the crystal's structure and ground state.", "The ground state leaves out spin–orbit coupling, which is strong on Rh, and can change or remove the moments, and with them the order and any gap."]}, "run_times": {"this_property": ["r²SCAN single point (8 atoms, 512 k-points, spin-polarised): 45 s on 4 vCPUs (Intel Xeon).", "NumPy and SciPy, dipolar sum over the spin density: 5 s on 4 vCPUs (Intel Xeon).", "r²SCAN single point with force-theorem magnetic anisotropy, continued from the converged state (8 atoms, 512 k-points, 4,096-point k-mesh for the non-self-consistent bands, spin-polarised): 8.8 min on 4 vCPUs (Intel Xeon).", "Together these used 38 vCPU-minutes."]}}